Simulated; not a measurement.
{"formula": "Cs2LiMnBr6", "space_group": "P-3m1", "property": "orbital make-up of the electronic states", "method": {"name": "r²SCAN+U+rVV10 (U = 1.7 eV on Mn), with Löwdin's projections of the states", "program": "our DFT code", "known_error": "In our tests on eleven compounds of Cr to Ni, VASP's U, which acts on other orbitals than our DFT code's, gave the d states 1 to 9 points more of the valence edge, in one made the lowest empty state another band's, and moved the d states' centre up by up to 0.4 eV and the anion's p down by up to 0.6 in the five where those were compared, while another choice of orbitals often changes a share by 10 to 60% of itself."}, "notes": ["Our DFT code projects the states on free atoms' orbitals, made orthogonal by Löwdin's method, and our own script averages over energy, so counts and shares are approximate.", "A shell's centre is the mean energy of the middle 80% of its filled states, over all its element's atoms, and its marks are the means around their 10% and 90% points. Its count includes its share of the bonds, so a formally empty shell has one too.", "Energies are from the Fermi level, and states are counted down to −12 eV, or −17 for Cs 5p and Br 4p. A shell may have gaps between its marks, so its centre is a mean and needn't be a level. Weight in a distant band can pull a mark far out, and the centre too.", "The U lowers the filled states of the shell that it acts on and raises the empty ones, so these figures depend on its size.", "Densities of states are of both spins, and are converged to about 5%, except beside narrow peaks and in dips. Those at the Fermi level are averaged over about 0.1 eV, so beside a steep edge they take in its tail.", "The empty d shell of Cs isn't projected on, though those of Ca, Sr and Ba are. So the other atoms' figures take in part of that weight, and can read up to about a fifth higher than they would beside one of those three.", "The rest of the states lies in shells that aren't named, such as most elements' outer s, or in no orbital, as between the atoms. Most metals' empty p shells aren't projected on, so their neighbours' counts and shares take in part of that weight.", "These states are calculated without spin–orbit coupling, which would split Br 4p and Cs 5p.", "The remaining notes are on the crystal's structure and ground state.", "r²SCAN+U+rVV10 can choose the wrong magnetic order, or give one to a crystal that really has none."], "caution": "The crystal's structure or ground state is in some doubt; see the notes after the results.", "structure": {"cell": {"a": 7.432, "c": 6.393}, "sites": [["Cs", "2d", "1/3", "2/3", 0.251], ["Li", "1a", 0, 0, 0], ["Mn", "1b", 0, 0, 0.5], ["Br", "6i", 0.1633, 0.8367, 0.7365]], "relaxed_in": "r²SCAN+U+rVV10 (U = 1.7 eV on Mn)", "starting_structure": "a calculated one, made by putting other elements into a structure from the Materials Project or the Crystallography Open Database and relaxing it with the learned potential PET-OMat"}, "values": {"filled_shells": {"Cs 5p": {"electrons_per_atom": 6.0, "centre_eV": -7.04, "lower_mark_eV": -7.1, "upper_mark_eV": -6.9}, "Mn 3d": {"electrons_per_atom": 5.2, "centre_eV": -3.93, "lower_mark_eV": -4.4, "upper_mark_eV": -1.7}, "Br 4p": {"electrons_per_atom": 5.6, "centre_eV": -1.86, "lower_mark_eV": -3.5, "upper_mark_eV": -0.8}}, "states_at_the_fermi_level_per_eV_per_atom": 0.26, "mean_states_per_eV_per_atom_in_ranges_from_the_fermi_level": {"−1.5 to 0 eV": 0.96, "−0.3 to 0 eV": 0.26, "0 to 0.3 eV": 0.33, "0 to 1.5 eV": 0.066}, "shares_at_the_fermi_level_percent": {"Br 4p": 77, "Mn 3d": 21, "the rest": 2}, "states_at_the_fermi_level_per_eV_per_atom_of_its_element": {"Mn 3d": 0.55, "Br 4p": 0.33}}, "ground_state": {"method": "r²SCAN+U+rVV10", "program": "our DFT code", "energy_above_hull_meV_per_atom": 8, "magnetic_order": "ferromagnetic", "kind_of_order_is_decided_in_this_method": false}, "notes_on_the_results": {"notes": ["Within 1.5 eV of the Fermi level the density of states, per eV and atom and averaged over about 0.1 eV, is highest (1.99) at −0.90 eV. It stays above half of that from −1.78 to −0.68 eV, which reaches beyond those 1.5 eV. Within 1.5 eV of the Fermi level it is lowest (0.000) at the upper end of that range.", "The remaining notes are on the crystal's structure and ground state.", "The magnetic order is undecided, since the lowest states are too close to rank with confidence.", "The Mn ions lie on a symmetry axis and, by a rough count from the net moment, may have their d level partly filled. Uniform strains that split it led to no clearly lower state, but no run started from a Jahn–Teller distortion that alternates from ion to ion. So r²SCAN+U+rVV10 could have missed a gap that needs such a distortion, or an order of the orbitals or charges.", "The electrons with a U may settle in several states, and this is the lowest that a search found in this cell.", "The crystal comes out as a metal with its U, which suits insulators: a U favours moments, and an order of charges or orbitals that would open a gap can be missed."]}, "run_times": {"this_property": ["Our DFT code, r²SCAN+U+rVV10 single point with density of states (10 atoms, 6×6×6 k-mesh, 1,100-point k-mesh for the density of states, spin-polarised): 24 s on 16 vCPUs (AMD EPYC)."]}}